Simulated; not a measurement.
{"formula": "Ti3PdC", "space_group": "Cmcm", "property": "plasma frequency and Fermi velocity", "method": {"name": "r²SCAN", "program": "The DFT code and BoltzTraP2 26.3.1", "known_error": "In our tests on 28 metals, its plasma frequencies missed the measured ones by 13% in the median and were mostly too high, most of all in the magnets Fe and FeSn, at 1.7 and 2.6 times the measured."}, "notes": ["BoltzTraP2 interpolated the bands from 4626 irreducible k-points. The sums over the Fermi surface are at 300 K, without spin–orbit coupling. The plasma frequency is Drude's, unscreened. All electrons are taken to have one mean free path λ, which isn't calculated. Correlations that make electrons heavier are left out."], "values": {"plasma_frequency_eV": 2.59, "rms_fermi_velocity_1e5_m_per_s": 2.56, "resistivity_times_mean_free_path_1e-16_ohm_m2": 20.8, "lowest_plasma_frequency_eV": 1.69, "highest_plasma_frequency_eV": 3.54, "resistivity_times_mean_free_path_along_best_axis_1e-16_ohm_m2": 12.2, "resistivity_times_mean_free_path_along_worst_axis_1e-16_ohm_m2": 42.6}, "structure": {"cell": {"a": 3.05, "b": 11.146, "c": 8.324}, "sites": [["Ti", "4c", 0, 0.0493, 0.25], ["Ti", "8f", 0, 0.3773, 0.0557], ["Pd", "4c", 0, 0.7465, 0.25], ["C", "4a", 0, 0, 0]], "relaxed_in": "r²SCAN", "starting_structure": "a calculated one from the Alexandria database"}, "ground_state": {"method": "r²SCAN", "program": "dft", "energy_above_hull_meV_per_atom": 13, "magnetic_order": "none"}, "notes_on_the_results": {"notes": ["The plasma frequency is 3.54 eV along a, 2.18 along c and 1.69 along b, with a root mean square of 2.59. On their own k-mesh, these sums have 0.55 states per eV and atom at the Fermi level.", "The resistivity times λ is 12.2 × 10⁻¹⁶ Ω m² along a, 25.8 along c and 42.6 along b, with a harmonic mean of 20.8."]}, "run_times": {"this_property": ["r²SCAN single point with band energies, 13 runs (10 atoms, 432 k-points): from 12 s (bands at 264 k-points) to 24 s (bands at 1,157 k-points) on 16 vCPUs, summing to 4.0 min.", "BoltzTraP2, band interpolation and Boltzmann transport, 4 runs (10 atoms, 8 bands): from 4 s (120 irreducible k-points) to 17 s (1,712 irreducible k-points) on 4 vCPUs (AMD EPYC), summing to 30 s.", "BoltzTraP2, band interpolation and Boltzmann transport (10 atoms, 8 bands, 4,626 irreducible k-points): 2.0 min on 32 vCPUs (AMD EPYC).", "Together these used 2.2 vCPU-hours."]}}